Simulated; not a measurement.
{"formula": "BaMo(BO3)2", "space_group": "P-1", "property": "dielectric response", "method": {"name": "r²SCAN+U (U = 2.7 eV on Mo) finite displacements for the vibrations and the Born charges, by forces and Berry phases, and HSE06 perturbation theory for the electronic permittivity, at 0 K, in its magnetic order", "program": "dft", "known_error": "In our tests of this method on magnetic insulators in which HSE06 gave a value, most of them with a U, the electronic permittivity was typically 5% from the measured one (12 crystals, whose mean errors reached 10%), and the static one typically 7% (15, many measured at room temperature, whose mean errors reached 21%), but no tested crystal had a moment on a 4d or 5d metal."}, "notes": ["Perturbation theory here doesn't take r²SCAN with spin, so the electronic permittivity is HSE06's, on the same structure.", "The indices and the reflectance, at normal incidence, hold well below the gap and above the vibrations, and the polarisability is by Clausius and Mossotti's relation. A single permittivity is a mean over directions, and the single index and the reflectance follow from the mean electronic permittivity. The principal indices are listed lowest first, and the birefringence is their spread.", "Tensors have x along a and y in the plane of a and b, and a Born tensor is that of the atom at its site's listed position, with a row for each direction of the field. An element's sites are numbered in the structure's order.", "The listed frequencies are harmonic, at Γ and transverse, with each degenerate set given once. Stability away from Γ wasn't calculated.", "The remaining notes are on the crystal's structure and ground state.", "The gap in r²SCAN+U may be too narrow, but a U on Mo or W can also open a gap in a crystal that is really a metal.", "r²SCAN+U can choose the wrong magnetic order, or give one to a crystal that really has none.", "With a U, an order of the d orbitals can distort a crystal far more than it really does."], "structure": {"cell": {"a": 5.026, "b": 5.113, "c": 6.322, "alpha": 91.62, "beta": 111.6, "gamma": 119.34}, "sites": [["Ba", "1a", 0, 0, 0], ["Mo", "1g", 0, 0.5, 0.5], ["B", "2i", 0.462, 0.2264, 0.6999], ["O", "2i", 0.2284, 0.5505, 0.2912], ["O", "2i", 0.2457, 0.3155, 0.7012], ["O", "2i", 0.3977, 0.9395, 0.7209]], "relaxed_in": "r²SCAN+U (U = 2.7 eV on Mo)", "starting_structure": "a calculated one from the Alexandria database"}, "values": {"static_permittivity": 11.5, "electronic_permittivity": 3.5, "ionic_permittivity": 8.05, "refractive_index": 1.87, "principal_refractive_indices": [1.733, 1.907, 1.962], "birefringence": 0.228, "reflectance_below_the_gap": 0.092, "electronic_polarisability_Å3_per_formula_unit": 13.8, "static_permittivity_tensor": [[12.9, -0.5, -0.3], [-0.5, 11.1, -1.1], [-0.3, -1.1, 10.6]], "electronic_permittivity_tensor": [[3.84, 0.02, -0.06], [0.02, 3.62, -0.11], [-0.06, -0.11, 3.03]], "born_charges_e": [{"site": "Ba", "mean": 2.82, "tensor": [[2.7, -0.08, -0.07], [0.01, 2.58, -0.12], [0, -0.01, 3.18]]}, {"site": "Mo", "mean": 4.92, "tensor": [[5.74, -0.46, -0.11], [0.33, 5.05, -0.55], [-0.32, -0.48, 3.97]]}, {"site": "B", "mean": 2.54, "tensor": [[3.61, 0.34, 0.07], [-0.36, 3.47, -0.12], [-0.01, -0.24, 0.54]]}, {"site": "O1", "mean": -2.17, "tensor": [[-3.07, -0.92, 0.86], [-0.8, -2.05, 0.23], [0.67, 0.11, -1.39]]}, {"site": "O2", "mean": -2.2, "tensor": [[-3.17, 0.88, -0.54], [0.79, -2.02, 0.71], [-0.23, 0.64, -1.4]]}, {"site": "O3", "mean": -2.04, "tensor": [[-1.59, -0.03, -0.3], [0.2, -3.21, -0.49], [-0.27, -0.27, -1.32]]}], "infrared_active_frequencies_cm-1": [93, 96, 100, 211, 228, 240, 344, 363, 378, 603, 622, 725, 986, 1174, 1256], "permittivity_that_each_adds": [1.66, 1.03, 1.2, 0.12, 0.03, 0.43, 1.15, 1.05, 0.42, 0.07, 0.04, 0.09, 0.03, 0.39, 0.33], "other_optical_frequencies_cm-1": [137, 154, 160, 354, 371, 406, 592, 633, 742, 1012, 1193, 1278], "highest_polar_longitudinal_frequency_cm-1": 1427}, "ground_state": {"method": "r²SCAN+U", "program": "dft", "energy_above_hull_meV_per_atom": 29, "magnetic_order": "antiferromagnetic"}, "notes_on_the_results": {"notes": ["Of the 8.05 that the ions add to the mean permittivity, 1.66 comes from the vibration at 93 cm⁻¹ (kinetic energy 50% Ba and 38% O), 1.20 from that at 100 cm⁻¹ (58% Ba, 22% O and 16% Mo) and 1.15 from that at 344 cm⁻¹ (53% O and 43% Mo). The polar vibrations' mean frequency, weighted by what each adds and taken over inverse squares, is 133 cm⁻¹.", "The lowest optical vibration's kinetic energy is 50% Ba and 38% O, and the highest one's 72% B and 28% O.", "The structure's symmetry forbids piezoelectricity.", "For comparison, the crystal was relaxed again and calculated wholly in PBEsol, with a U of 4.38 eV on Mo. Its volume there is 1.3% smaller. Its gap on the k-mesh is then 1.66 eV. That gives a mean electronic permittivity of 3.85 and a static one of 12.2, with the lowest vibration at 90 cm⁻¹. That relaxation, and any run in PBEsol with phonons or Berry phases, count in this record's times, but not in its values.", "The remaining notes are on the crystal's structure and ground state.", "The crystal's relaxation began in space group R-3 with 10 atoms in the primitive cell, and didn't keep that symmetry."]}, "run_times": {"this_property": ["r²SCAN+U finite-difference Γ-point phonons with their ground state (20 atoms, 80 k-points, spin-polarised): 16 min on 16 vCPUs (Intel Xeon).", "r²SCAN+U single point with Berry-phase polarisation, 31 runs (20 atoms, 120 k-points, spin-polarised): 8 to 88 s each on 16 vCPUs, summing to 30 min.", "HSE06 single point (20 atoms, 18 k-points, spin-polarised): 95 s on 16 vCPUs (AMD EPYC).", "HSE06 DFPT permittivity and Born charges with their ground state (20 atoms, 18 k-points, further k-points of its own for the field's response, spin-polarised): 6.1 min on 32 vCPUs (Intel Xeon).", "PBEsol+U single point, 4 runs (20 atoms, spin-polarised): from 13 s (24 k-points, light settings) to 21 s (40 k-points) on 4 vCPUs (Intel Xeon), summing to 69 s.", "PBEsol+U single point (20 atoms, 168 k-points, spin-polarised): 21 s on 16 vCPUs (Intel Xeon).", "PBEsol+U search for the lowest filling of the orbitals, 2 runs (20 atoms, 18 k-points, spin-polarised, light settings): 14 to 82 s each on 4 vCPUs (Intel Xeon).", "PBEsol+U relaxation (20 atoms, 40 k-points, spin-polarised, 8 steps): 16 s on 16 vCPUs (Intel Xeon).", "PBEsol+U single point with band energies, 2 runs (20 atoms, 168 k-points, spin-polarised): 14 s (bands at 51 k-points) and 36 s (bands at 138 k-points) on 16 vCPUs.", "PBEsol+U DFPT Γ-point phonons, permittivity and Born charges with their ground state (20 atoms, 80 k-points, further k-points of its own for the field's response, spin-polarised): 3.4 min on 16 vCPUs (Intel Xeon).", "Together these used 17 vCPU-hours."]}}